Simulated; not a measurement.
{"formula": "BaTiO3", "space_group": "C222_1", "property": "point defect", "of": {"defect": "Ti vacancy", "site": ["Ti", "8c", 0.0237, 0.3314, 0.8461]}, "method": {"name": "HSE06 supercell at one k-point, with the atoms held where r²SCAN left them after a search in PBEsol, and corrected for its size", "program": "VASP 6.6.1, with our DFT code for the band gap and the permittivities, and pydefect 0.10.1 for the correction"}, "notes": ["Charges from +2 to −4 were calculated, in a supercell of 90 atoms whose images lie 9.9 Å apart. There, at one mean-value k-point, away from Γ, VASP relaxed 63 defect structures with PBEsol, and then, with r²SCAN, the best at each charge that the defect held. A relaxation stops, often at its first step in the second functional, once it is predicted to gain under 4 meV more in the first or 8 meV in the second, and that gain is counted. One that runs out of steps may have up to 50 meV left. The size correction (after Kumagai and Oba) uses a static permittivity taken as 29 to over 200 by axis. In our DFT code's perturbation theory with r²SCAN a polar vibration is too near zero in frequency to fix the permittivity, and that vibration is taken as real and very soft. Of two sites it is on the one that is lowest at a charge of −4, by 1.12 eV in PBEsol. Its other charges were started only there, and on another site its levels may differ.", "At a charge of −2 or above, the vacancy's holes can bond the anions around it in many ways. So further starting structures brought those anions together, or moved one towards the empty site. The most promising new structures, if any, were also relaxed in r²SCAN, and count where it finds them clearly lower. A still lower one isn't ruled out.", "Only the nearest neighbours are listed, so longer bonds may be left out.", "The remaining notes are on the crystal's structure and ground state.", "The crystal lies 6 meV per atom above another structure of this formula, a measured one (COD 9016624) in space group R3m.", "A real form can lie above another if it is made at high pressure or temperature. DFT can also misrank two forms, as r²SCAN puts rutile above anatase, and hcp Co above bcc.", "The gap in r²SCAN is typically 20 to 30% too narrow, by our tests."], "caution": "Some of these results are doubtful; see the notes after them.", "values": {"host_band_gap_eV": 3.6, "stable_charges": [2, 1, 0, -2, -4], "transition_levels": [{"charges": "+2/+1", "above_valence_band_eV": 0.6, "below_conduction_band_eV": 3.0}, {"charges": "+1/0", "above_valence_band_eV": 0.63, "below_conduction_band_eV": 2.97}, {"charges": "0/-2", "above_valence_band_eV": 1.15, "below_conduction_band_eV": 2.46}, {"charges": "-2/-4", "above_valence_band_eV": 1.23, "below_conduction_band_eV": 2.37}]}, "structure": {"cell": {"a": 5.764, "b": 9.914, "c": 13.987}, "sites": [["Ba", "4b", 0, 0.0009, 0.25], ["Ba", "8c", 0.0146, 0.3343, 0.0966], ["Ti", "4a", 0.0271, 0, 0], ["Ti", "8c", 0.0237, 0.3314, 0.8461], ["O", "4b", 0, 0.5208, 0.25], ["O", "8c", 0.0004, 0.1644, 0.9196], ["O", "8c", 0.2244, 0.2557, 0.7532], ["O", "8c", 0.2473, 0.0822, 0.0806], ["O", "8c", 0.2489, 0.0844, 0.4191]], "relaxed_in": "r²SCAN", "starting_structure": "a calculated one from the Materials Project"}, "ground_state": {"method": "r²SCAN", "program": "our DFT code", "energy_above_hull_meV_per_atom": 6, "magnetic_order": "none"}, "notes_on_the_results": {"notes": ["VASP then ran HSE06 on seven of the defect's structures and on the perfect cell, with the atoms held. Those are the states that were stable in r²SCAN or might become so, and the hybrid hasn't tested any other charge. The valence-band top is the perfect cell's highest level, moved by r²SCAN's step from its k-point to the true top, and the gap of 3.6 eV is HSE06's by our DFT code.", "As the Fermi level rises through the gap, the defect's charge goes from +2 to +1, then 0, then −2, then −4. (+2/+1) lies 0.60 eV above the valence-band top and 3.00 eV below the conduction-band bottom. (+1/0) lies 0.63 eV above the valence-band top and 2.97 eV below the conduction-band bottom. (0/−2) lies 1.15 eV above the valence-band top and 2.46 eV below the conduction-band bottom. It takes more than one electron at once (negative U), and there the charge −1 lies 0.18 eV higher. (−2/−4) lies 1.23 eV above the valence-band top and 2.37 eV below the conduction-band bottom. It takes more than one electron at once (negative U), and there the charge −3 lies 0.50 eV higher.", "Counting from the valence-band top, the study from r²SCAN's energies, in the same gap, has (+2/+1) at 0.55 eV; (+1/0) at 0.82 eV; (0/−4) at 1.08 eV.", "At a charge of −4, its 6 nearest O (at first 1.86 to 2.13 Å away) move about 0.2 Å outwards. At a charge of −2, its 6 nearest O (at first 1.86 to 2.13 Å away) move by up to 0.3 Å outwards and 0.2 Å inwards, and two O have formed a bond of 1.50 Å. At a charge of 0, one O atom nearby moves 1.6 Å, into the empty site, and then has 2 O at 1.47 Å. At a charge of +1, with one unpaired electron and 79% of the atoms' spin on three O, one O atom nearby moves 1.6 Å, and then has 2 O at 1.39 Å. At a charge of +2, one O atom nearby moves 1.5 Å, and then has 1 O at 1.36 Å, while one other O atom moves 1.0 Å towards the site, and 4 atoms have between them formed 2 O–O bonds of 1.36 to 1.40 Å.", "At a charge of +1, HSE06 leaves a force of 2.1 eV/Å, net of any in the perfect cell, on an atom, so that state might gain up to some tenths of an eV by relaxing.", "The charge +1 is stable by only 0.02 eV, which is within this method's error, so it may not be stable at all. In the study in r²SCAN, the last hole at a charge of +2 and +1 is bound hardly more deeply, if at all, than one that traps itself in the perfect crystal, which gains 0.67 eV with its self-interaction avoided. So it may belong or pass to the host, and those charges may not be stable. In such a compound of Ti, HSE06's gap may be too wide as well as too narrow, and the levels' depths err with it."], "on_the_method": {"known_error": "This sort of defect wasn't checked systematically, but donors' levels deeper than 0.1 eV were 0.3 eV from measured ones on average, and anion vacancies' 0.5 eV."}}, "run_times": {"this_property": ["Our DFT code, r²SCAN single point (30 atoms, 24 k-points): 22 s on 4 vCPUs (AMD EPYC).", "Our DFT code, HSE06 single point (30 atoms, 32 k-points): 3.1 min on 16 vCPUs (AMD EPYC).", "Our DFT code, r²SCAN single point with band energies (30 atoms, 75 k-points, bands at 4 k-points): 14 s on 16 vCPUs (AMD EPYC).", "Our DFT code, r²SCAN DFPT Γ-point phonons, permittivity and Born charges with their ground state (30 atoms, 48 k-points, further k-points of its own for the field's response): 2.5 min on 16 vCPUs (AMD EPYC).", "Our DFT code, r²SCAN DFPT Γ-point phonons with their ground state (30 atoms, 192 k-points): 8.7 min on 16 vCPUs (AMD EPYC).", "pydefect, finite-size charge corrections, 64 runs: 2 to 10 s each on 4 vCPUs, summing to 3.5 min.", "Its runs, timed or not, include those on the perfect crystal, and the semilocal search for the defect's structures."]}}